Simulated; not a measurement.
{"formula": "Zr8Al2C3N3", "space_group": "P-3m1", "property": "relaxed structure and formation energy", "method": {"name": "r²SCAN", "program": "dft", "known_error": "On alloys and other crystals with few anions or none in our tests, it missed measured formation enthalpies by 0.05 eV per atom and volumes by 1.5% on average. Its competing phases and elements may have used any of our builds. Put on one zero, their energies agreed within 0.13 meV per atom in nine of ten, but about one magnetic run in fifty ended in another state."}, "notes": ["A learned potential took the relaxation's first steps, and DFT finished it. No distortion of lower symmetry was looked for, except any that an order of spins or orbitals brings, so the crystal may be unstable against one.", "The hull is built from a list of measured and predicted phases of these elements, in the same method. Most of those were relaxed by a learned potential and then loosely by DFT, which in a few left the potential's cell as it was.", "In our tests the cohesive energies of 22 transition metals missed by 0.4 eV per atom on average, and a compound carries its elements' errors in proportion.", "The states at the Fermi level are averaged over about 0.1 eV.", "A label such as Zr1 counts that element's sites, in the structure's order.", "The formation energy is relative to ω-Zr (lower in r²SCAN than its usual form), fcc Al, graphite and N₂ molecules.", "Our list of phases has no other structure of this formula, so none was compared."], "structure": {"cell": {"a": 3.3, "c": 25.03}, "sites": [["Zr", "2c", 0, 0, 0.1588], ["Zr", "2c", 0, 0, 0.3462], ["Zr", "2d", "1/3", "2/3", 0.0528], ["Zr", "2d", "1/3", "2/3", 0.4464], ["Al", "2d", "1/3", "2/3", 0.2537], ["C", "1a", 0, 0, 0], ["C", "2d", "1/3", "2/3", 0.8884], ["N", "1b", 0, 0, 0.5], ["N", "2d", "1/3", "2/3", 0.6038]], "relaxed_in": "r²SCAN", "before_relaxation": {"source": "a calculated one from the Open Quantum Materials Database", "space_group": "P-3m1", "cell": {"a": 3.306, "c": 25.04}, "sites": [["Zr", "2c", 0, 0, 0.159], ["Zr", "2c", 0, 0, 0.3448], ["Zr", "2d", "1/3", "2/3", 0.0528], ["Zr", "2d", "1/3", "2/3", 0.446], ["Al", "2d", "1/3", "2/3", 0.2527], ["C", "1a", 0, 0, 0], ["C", "2d", "1/3", "2/3", 0.8885], ["N", "1b", 0, 0, 0.5], ["N", "2d", "1/3", "2/3", 0.6055]]}}, "values": {"formation_energy_eV_per_atom": -1.23, "energy_above_hull_meV_per_atom": 62, "cohesive_energy_eV_per_atom": 6.85, "band_gap_eV": 0.0, "states_at_fermi_level_per_eV_per_atom": 0.28, "unenhanced_sommerfeld_coefficient_mJ_per_K2_per_mol_of_atoms": 0.67, "density_g_per_cm3": 6.06, "volume_Å3_per_atom": 14.75, "magnetic_order": "none", "dimensions_of_bonding": 3, "is_polar": false, "nearest_neighbours_Å": {"Zr–C": 2.24, "Zr–N": 2.28, "Zr–Al": 3.0}, "neighbours": {"Zr1": "3 C at 2.24 Å, 3 Al at 3.04 Å and 9 Zr (3 at 3.27 and 6 at 3.30 Å)", "Zr2": "3 N at 2.28 Å, 3 Al at 3.00 Å and 9 Zr (3 at 3.15 and 6 at 3.30 Å)", "Zr3": "6 C (3 at 2.32 and 3 at 2.41 Å) and 12 Zr (3 at 3.26, 3 at 3.27 and 6 at 3.30 Å) [ZrC₆ octahedron]", "Zr4": "6 N (3 at 2.28 and 3 at 2.33 Å) and 12 Zr (3 at 3.15, 3 at 3.29 and 6 at 3.30 Å) [ZrN₆ octahedron]", "Al": "6 Zr (3 at 3.00 and 3 at 3.04 Å) and 6 Al at 3.30 Å [anticuboctahedron]", "C1 and C2": "6 Zr at 2.24 to 2.41 Å", "N1": "6 Zr at 2.33 Å", "N2": "6 Zr at 2.28 Å"}, "lowest_mixture_of_other_formulas": [{"formula": "Zr6C3N2", "space_group": "C2/m", "share_of_atoms": 0.54, "formation_energy_eV_per_atom": -1.358, "structure_is_by_analogy": true}, {"formula": "Zr3CN2", "space_group": "Immm", "share_of_atoms": 0.241, "formation_energy_eV_per_atom": -1.675, "structure_is_from": "Alexandria"}, {"formula": "ZrAl2", "space_group": "P6_3/mmc", "share_of_atoms": 0.174, "formation_energy_eV_per_atom": -0.607, "structure_is_from": "the Materials Project"}, {"formula": "Zr3AlN", "space_group": "Cmcm", "share_of_atoms": 0.045, "formation_energy_eV_per_atom": -1.095, "structure_is_from": "the Materials Project"}], "energy_above_that_mixture_meV_per_atom": 62}, "notes_on_the_results": {"notes": ["Through its 0 to 6 C and 0 to 6 N, each Zr shares edges with 3 to 12 Zr, and corners with 6 to 9 Zr (Zr–C/N–Zr 93 to 180°). That count leaves out Al.", "No lower state came from starting with parallel spins."]}, "run_times": {"relaxation_and_ground_state": ["The learned potential PET-MAD, first guess at the structure, which DFT may not use (16 atoms): 15 s on 4 vCPUs (AMD EPYC).", "r²SCAN single point, 2 runs (16 atoms): 9 s (225 k-points, light settings) and 30 s (49 k-points, spin-polarised) on 4 vCPUs.", "r²SCAN single point, 3 runs (16 atoms): from 6 s to 9 s (both of those: 225 k-points, spin-polarised, light settings) on 16 vCPUs, summing to 22 s.", "r²SCAN relaxation (16 atoms, 225 k-points, 5 steps): 9 s on 16 vCPUs (AMD EPYC).", "r²SCAN single point with band energies (16 atoms, 288 k-points, bands at 102 k-points): 12 s on 16 vCPUs (AMD EPYC).", "Together these used 15 vCPU-minutes."]}}